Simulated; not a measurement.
{"formula": "Na5PuO5", "space_group": "C2/m", "property": "relaxed structure and formation energy", "method": {"name": "r²SCAN+U (U = 1 eV on Pu)", "program": "dft", "known_error": "On 18 oxides and halides of Np and Pu in our tests, each left out of the fit of its elements' energies, it missed measured formation enthalpies by 0.04 eV per atom on average, but, partly against estimated enthalpies, it put some halides 0.05 to 0.27 too low."}, "notes": ["A learned potential took the relaxation's first steps, and DFT finished it. No distortion of lower symmetry was looked for, except any that an order of spins or orbitals brings, so the crystal may be unstable against one.", "The values with spin–orbit coupling rest on a further run, with no atom moved and the spins started along c. All the others leave it out.", "The hull is built from a list of measured and predicted phases of these elements, in the same method. Most of those were relaxed by a learned potential and then loosely by DFT, which in a few left the potential's cell as it was.", "The energies of the metals with a U, and of O₂, F₂ and Cl₂, each have a shift that is fitted to measured formation enthalpies.", "The density takes Pu's mass number as 244.", "A label such as Na1 counts that element's sites, in the structure's order.", "The formation energy is relative to bcc Na, Pu's fitted energy and O₂'s fitted energy.", "Our list of phases has no other structure of this formula, so none was compared.", "The moments on plutonium are the spins alone, without the orbital moment, which opposes the spin and is usually as large or larger. The real moments on plutonium, and their order, may be quite different, or they may vanish.", "Plutonium has no stable isotope, so this crystal is radioactive.", "Its gap is called direct or indirect in the zone of the magnetic cell, which is twice as large as the crystal's primitive cell and folds its bands.", "The formation energy isn't corrected for spin–orbit coupling.", "In our tests on NpO₂ and PuO₂, the gap in r²SCAN+U was 0.9 to 1.4 eV too narrow (against the measured gaps in McCleskey et al., J. Appl. Phys. 113, 013515, 2013).", "With spin–orbit coupling a gap in r²SCAN+U is usually too narrow, so it needn't be nearer the real one than the gap without.", "r²SCAN+U can choose the wrong magnetic order, or give one to a crystal that really has none."], "caution": "Some of these results are doubtful; see the notes after them.", "values": {"formation_energy_eV_per_atom": -2.176, "energy_above_hull_meV_per_atom": 0, "band_gap_eV": 2.03, "gap_is_direct": true, "least_direct_gap_eV": 2.03, "density_g_per_cm3": 4.72, "volume_Å3_per_atom": 14.05, "magnetic_order": "antiferromagnetic", "kind_of_order_is_decided_in_this_method": true, "net_moment_μB_per_formula_unit": 0.0, "band_gap_with_spin_orbit_eV": 1.89, "dimensions_of_bonding": 3, "is_polar": false, "nearest_neighbours_Å": {"Pu–O": 2.1, "Na–O": 2.24}, "neighbours": {"Na1": "4 O (2 at 2.24 and 2 at 2.38 Å) [NaO₄ square, angles 80 to 100°]", "Na2": "5 O at 2.35 to 2.52 Å [NaO₅ square pyramid]", "Na3": "5 O at 2.32 to 2.43 Å [distorted NaO₅ square pyramid]", "Pu": "6 O (2 at 2.10, 2 at 2.13 and 2 at 2.29 Å) [PuO₆ octahedron]", "O1": "2 Pu at 2.29 Å and 4 Na (2 at 2.43 and 2 at 2.52 Å)", "O2 and O3": "1 Pu at 2.10 to 2.13 Å and 5 Na at 2.24 to 2.43 Å"}, "shortest_distances_of_other_pairs_Å": {"Na–Na": 3.03, "Na–Pu": 3.27}, "lowest_mixture_of_other_formulas": [{"formula": "Na3PuO4", "space_group": "Fmmm", "share_of_atoms": 0.727, "formation_energy_eV_per_atom": -2.429}, {"formula": "Na2O", "space_group": "Fm-3m", "share_of_atoms": 0.273, "formation_energy_eV_per_atom": -1.406, "structure_is_from": "the Materials Project"}], "energy_above_that_mixture_meV_per_atom": -26}, "structure": {"cell": {"a": 10.896, "b": 4.581, "c": 6.541, "beta": 108.74}, "sites": [["Na", "2a", 0, 0, 0], ["Na", "4i", 0.3005, 0, 0.1703], ["Na", "4i", 0.3207, 0, 0.6438], ["Pu", "2c", 0, 0, 0.5], ["O", "2d", 0, 0.5, 0.5], ["O", "4i", 0.1385, 0, 0.3382], ["O", "4i", 0.1501, 0, 0.8046]], "relaxed_in": "r²SCAN+U (U = 1 eV on Pu)", "before_relaxation": {"source": "a calculated one from the Open Quantum Materials Database", "space_group": "C2/m", "cell": {"a": 10.866, "b": 4.61, "c": 6.512, "beta": 108.68}, "sites": [["Na", "2a", 0, 0, 0], ["Na", "4i", 0.3031, 0, 0.1704], ["Na", "4i", 0.3215, 0, 0.6476], ["Pu", "2c", 0, 0, 0.5], ["O", "2d", 0, 0.5, 0.5], ["O", "4i", 0.1402, 0, 0.337], ["O", "4i", 0.1515, 0, 0.8096]]}}, "notes_on_the_results": {"notes": ["Through its 4 O, Na1 shares edges with 2 Na and 2 Pu, and corners with 12 Na (Na–O–Na 96 to 174°). Through its 5 O, Na2 shares edges with 6 Na and 2 Pu, and corners with 7 Na (Na–O–Na 93 to 180°) and 2 Pu. Through its 5 O, Na3 shares edges with 5 Na and 3 Pu, and corners with 9 Na (Na–O–Na 93 to 180°). Through its 6 O, Pu shares edges with 12 Na, and corners with 4 Na and 2 Pu (Pu–O–Pu 180°).", "The relaxed crystal is itself among the listed phases, one from OQMD.", "Occupations of the f shells' natural orbitals, out of 1 for each spin, with U = 1 eV on Pu: Pu, majority 0.99 × 3, 0.38, 0.36, 0.22, 0.06 and minority 0.22, 0.21, 0.14, 0.09, 0.07, 0.06, 0.00. These 5f orbitals are found without spin–orbit coupling, which would mix them, so the real states are combinations of them.", "The electrons with a U may settle in several states, and this is the lowest that a search found in this cell."]}, "run_times": {"relaxation_and_ground_state": ["The learned potential PET-OMat, first guess at the structure, which DFT may not use (11 atoms): 7 s on 4 vCPUs (AMD EPYC).", "r²SCAN+U single point, 11 runs: from 11 s (11 atoms, 36 k-points, light settings) to 86 s (11 atoms, 60 k-points, spin-polarised) on 4 vCPUs (Intel Xeon), summing to 7.1 min.", "r²SCAN+U single point, 7 runs (spin-polarised): from 7 s (22 atoms, 24 k-points, light settings) to 1.7 min (22 atoms, 144 k-points) on 16 vCPUs, summing to 3.5 min.", "r²SCAN+U search for the lowest filling of the orbitals, 2 runs (spin-polarised, light settings): 21 s (22 atoms, 8 k-points) and 58 s (11 atoms, 16 k-points) on 4 vCPUs (Intel Xeon).", "r²SCAN+U relaxation (11 atoms, 60 k-points, spin-polarised, 7 steps): 36 s on 16 vCPUs (Intel Xeon).", "r²SCAN+U single point with band energies, 3 runs (22 atoms, spin-polarised): from 52 s (24 k-points, bands at 12 k-points) to 2.1 min (144 k-points, bands at 69 k-points) on 16 vCPUs, summing to 4.0 min.", "r²SCAN+U+SOC single point with band energies, 2 runs (22 atoms, 24 k-points): 3.8 min (bands at 12 k-points) and 6.5 min (with a search for the band edges over many further k-points) on 16 vCPUs.", "Together these used 5.5 vCPU-hours."]}}